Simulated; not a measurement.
{"formula": "CdP2", "space_group": "I4_122", "property": "point defect", "of": {"defect": "Se on P's site"}, "method": {"name": "HSE06 supercell at one k-point, with the atoms held where r²SCAN left them after a search in PBEsol, and corrected for its size", "program": "VASP 6.6.1, with our DFT code for the band gap and the permittivities, and pydefect 0.10.1 for the correction"}, "notes": ["Charges from +1 to −1 were calculated, in a supercell of 48 atoms whose images lie 11.0 Å apart. There, at one mean-value k-point, away from Γ, VASP relaxed eleven defect structures with PBEsol, and then, with r²SCAN, the best at each charge that the defect held. A relaxation stops, often at its first step in the second functional, once it is predicted to gain under 4 meV more in the first or 8 meV in the second, and that gain is counted. One that runs out of steps may have up to 50 meV left. The size correction (after Kumagai and Oba) uses a static permittivity of 12.7 to 14.9 by axis.", "Only the nearest neighbours are listed, so longer bonds may be left out.", "A shallow level's depth isn't the hybrid's own, since the model takes its mass and permittivity from the study in r²SCAN."], "values": {"host_band_gap_eV": 1.37, "stable_charges": [1, 0], "transition_levels": [{"charges": "+1/0", "above_valence_band_eV": 1.35, "below_conduction_band_eV": 0.02, "kind": "shallow donor"}]}, "structure": {"cell": {"a": 7.75, "c": 4.481}, "sites": [["Cd", "4a", 0, 0, 0], ["P", "8f", 0.4234, 0.25, 0.125]], "relaxed_in": "r²SCAN", "starting_structure": "a calculated one from the Alexandria database"}, "ground_state": {"method": "r²SCAN", "program": "our DFT code", "energy_above_hull_meV_per_atom": 20, "magnetic_order": "none"}, "notes_on_the_results": {"notes": ["VASP then ran HSE06 on four of the defect's structures and on the perfect cell, with the atoms held. Those are the states that were stable in r²SCAN or might become so, and the hybrid hasn't tested any other charge. The valence-band top is the perfect cell's highest level, moved by r²SCAN's step from its k-point to the true top, and the gap of 1.4 eV is HSE06's by our DFT code.", "As the Fermi level rises through the gap, the defect's charge goes from +1 to 0. (+1/0) is shallow: no deeper state of its electron was found, and a hydrogen-like model with a calculated band mass of 0.31 free-electron masses binds it by roughly 0.024 eV. No negative state was found to be stable in the gap (though the crossing (+1/−1) lies only 0.27 eV inside the conduction band).", "Counting from the valence-band top, the study from r²SCAN's energies, in the same gap, has (+1/0) shallow, about 0.024 eV from the conduction-band bottom by a hydrogen-like model.", "At a charge of +1, it has 2 P at 2.32 Å, where P had 2 P at 2.21 Å and 2 Cd at 2.63 Å (of which 2 Cd are now 2.89 Å away).", "The remaining notes are on the crystal's structure and ground state.", "The crystal lies 20 meV per atom above another structure of this formula, one from the Materials Project in space group P4_12_12.", "At its size, the gap in r²SCAN is typically 20 to 40% too narrow, by our tests, and can be under half the real one."], "on_the_method": {"known_error": "Twenty donors' levels were 0.13 eV from measured ones on average, but the eight deeper than 0.1 eV were 0.3 off and the worst 1.2."}}, "run_times": {"this_property": ["Our DFT code, r²SCAN single point (6 atoms, 81 k-points): 5 s on 4 vCPUs (AMD EPYC).", "Our DFT code, HSE06 single point with band energies (6 atoms, 6×6×6 k-mesh, bands at 1 k-point): 45 s on 16 vCPUs (AMD EPYC).", "Our DFT code, r²SCAN single point with band energies (6 atoms, 192 k-points, bands at 4 k-points): 8 s on 4 vCPUs (AMD EPYC).", "Our DFT code, r²SCAN DFPT Γ-point phonons, permittivity and Born charges with their ground state (6 atoms, 108 k-points, 9×9×9 k-mesh for the density and further k-points of its own for the field's response): 92 s on 4 vCPUs (AMD EPYC).", "pydefect, finite-size charge corrections, 12 runs: 2 to 3 s each on 4 vCPUs (AMD EPYC), summing to 30 s.", "Its runs, timed or not, include those on the perfect crystal, and the semilocal search for the defect's structures."]}}